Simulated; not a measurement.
{"formula": "TaCl5", "space_group": "C2/m", "property": "relaxed structure and ground state", "method": {"name": "r²SCAN", "program": "VASP 6.6.1", "in_general": "The crystal is relaxed with density functional theory in VASP, a plane-wave PAW code, using r²SCAN, a meta-GGA functional, with spin. DFT starts from a learned potential's guess (PET-MAD or PET-OMat) where that lies near the starting structure, and from the starting structure too where the guess goes far. A few collinear magnetic orders are tried wherever a moment survives, and the relaxation keeps the starting symmetry unless such an order lowers it. All this is at 0 K, for perfectly ordered crystals, without zero-point energy, spin–orbit coupling, a Hubbard U or long-range dispersion forces. VASP gives the energies, forces and stresses, and our own optimiser moves the atoms and the cell, with the stress corrected for the finite cutoff."}, "values": {"volume_Å3_per_atom": 28.62, "density_g_per_cm3": 3.46, "formation_energy_eV_per_atom": -1.59, "cohesive_energy_eV_per_atom": 3.97, "band_gap_eV": 3.12, "least_direct_gap_eV": 3.13, "magnetic_order": "none"}, "structure": {"cell": {"a": 18.896, "b": 18.106, "c": 6.022, "beta": 90.57}, "sites": [["Ta", "4g", 0, 0.1092, 0], ["Ta", "8j", 0.1668, 0.3907, 0.4784], ["Cl", "4i", 0.0501, 0, 0.219], ["Cl", "4i", 0.2833, 0, 0.7374], ["Cl", "4i", 0.3833, 0, 0.3062], ["Cl", "8j", 0.0542, 0.1886, 0.2371], ["Cl", "8j", 0.068, 0.4028, 0.2517], ["Cl", "8j", 0.0988, 0.0971, 0.7794], ["Cl", "8j", 0.1126, 0.3116, 0.7129], ["Cl", "8j", 0.2209, 0.3115, 0.2441], ["Cl", "8j", 0.2344, 0.0971, 0.2952]], "relaxed_in": "r²SCAN", "starting_structure": "a measured one from the Crystallography Open Database", "before_relaxation": {"space_group": "C2/m", "cell": {"a": 18.278, "b": 17.766, "c": 5.85, "beta": 90.62}, "sites": [["Ta", "4g", 0, 0.1106, 0], ["Ta", "8j", 0.1667, 0.3893, 0.4772], ["Cl", "4i", 0.052, 0, 0.225], ["Cl", "4i", 0.2806, 0, 0.7446], ["Cl", "4i", 0.3858, 0, 0.3014], ["Cl", "8j", 0.056, 0.1915, 0.2408], ["Cl", "8j", 0.0651, 0.4019, 0.244], ["Cl", "8j", 0.1021, 0.0974, 0.7735], ["Cl", "8j", 0.1109, 0.3089, 0.7155], ["Cl", "8j", 0.2226, 0.3087, 0.2389], ["Cl", "8j", 0.2316, 0.0976, 0.2893]]}}, "measured": ["Measured at 193 K: a = 18.278 Å, b = 17.766 Å, c = 5.850 Å and β = 90.62° (Rabe and Müller, Zeitschrift für Kristallographie - New Crystal Structures 215, 1, 2000; COD 8101222). The relaxed volume is 8.5% larger. In the measured cell, the relaxed fractional coordinates put every atom within 0.08 Å of its measured place."], "notes_on_the_results": {"notes": ["Relaxed TaCl₅: space group C2/m, 36 atoms in the primitive cell, 28.62 Å³ per atom, 3.46 g/cm³", "Neighbours: Ta1 and Ta2 have 6 Cl at 2.26 to 2.55 Å [TaCl₆ octahedron, uneven bonds, angles 78 to 101°]. Cl1, Cl2 and Cl3 have 2 Ta at 2.55 Å (102° apart). Cl4, Cl5, Cl6, Cl7, Cl8 and Cl9 have 1 Ta at 2.26 to 2.31 Å. The shortest Ta–Ta distance is 3.95 Å.", "The strongest bonds, judged by their lengths, form separate Ta₂Cl₁₀ groups, and the shortest contact between those is Cl–Cl at 3.74 Å.", "Formation energy: −1.590 eV per atom, from bcc Ta (space group Im-3m) and Cl₂ molecules.", "Cohesive energy: 3.97 eV per atom, from free atoms. The elements' own are Ta 7.90, Cl 1.28. These all leave out spin–orbit coupling, which usually lowers a free atom's energy more than a bound one's, and so would probably lower the crystal's cohesive energy by up to about 0.10 eV per atom.", "Magnetism: no moments survive from a start with parallel spins.", "Band gap (r²SCAN): 3.12 eV, indirect, from Γ to the zone-boundary point k = (1, 0, 0). The least direct gap is 3.13 eV, at Γ. Here k is in the reciprocal axes of the conventional cell."]}, "run_times": {"this_calculation": ["The learned potential PET-MAD, first guess at the structure, which DFT may not use (36 atoms): 17 s on 4 vCPUs (AMD EPYC).", "VASP, r²SCAN single point (36 atoms, 4 k-points, spin-polarised, light settings): 5.3 min on 16 vCPUs (AMD EPYC).", "The learned potential PET-OMat, finite-difference Hessian to precondition DFT's relaxation, 2 runs (36 atoms): 11 to 14 s each on 4 vCPUs (AMD EPYC).", "VASP, r²SCAN relaxation (36 atoms, 4 k-points, 3 steps): 11 min on 16 vCPUs (AMD EPYC).", "VASP, r²SCAN relaxation (36 atoms, 24 k-points, 3 steps): 11 min on 32 vCPUs (Intel Xeon).", "VASP, r²SCAN single point with band energies (36 atoms, 12 k-points, bands at 44 k-points): 20 min on 16 vCPUs (AMD EPYC).", "Together these used 15 vCPU-hours."]}}